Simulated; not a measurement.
{"fragment": "OH", "formula": "HO", "covered_by": "(Cp)*, 2 in the cell, or 1.3 a nm²", "abbreviations": {"Cp": "cyclopentadienyl, C5H5"}, "face": "Rh(111)", "about": "Part of a network of reactions for the thermal atomic layer deposition of Rh on itself. The slab was cut from the crystal at rev-vdW-DF2's lattice (a = 3.811 Å), and is 6.6 Å thick, with its lowest 50% of atoms held. In rev-vdW-DF2's tests of this slab with Cl, CO and an adatom, a finer k-mesh than the energies' moved an energy of adsorption by up to 0.01 eV (0.6%), a wider cell (where the site was the same) by 0.04 eV (2.1%), and more held layers by 0.06 eV (3.0%), where the percentages are of those energies' mean size. The clean slab has no moment in rev-vdW-DF2, but r²SCAN+rVV10 has a magnetic state that is 3 meV an atom lower, which isn't used.", "method": "Plane-wave PAW DFT in our DFT code. rev-vdW-DF2 made the structures and vibrations, from starts that learned potentials proposed, and r²SCAN+rVV10, optB88-vdW and RPBE are single points on those structures. optB88-vdW is close kin to rev-vdW-DF2, so their agreement shows little. RPBE has no dispersion, so it binds large fragments too weakly, to the slab and to each other. A star marks what is adsorbed. Energies are electronic, with no zero-point energy unless they say so. PET-MAD ran with D3 dispersion. The slab is Rh100, with its lowest 50 atoms held, in a cell of 1.57 nm² by 22.5 Å, with a dipole correction. Its k-mesh is 2×2 shifted for structures and 3×3 for energies, which are extrapolated from a Gaussian smearing of 0.2 eV. Each energy had a search for lower electronic states. rev-vdW-DF2's also tested for a magnet, and the other methods have spin only where it found one. In a bond or a structure the slab's atoms are marked (s) and the layer's (l), and z is from the slab's highest atom under the layer alone. Atoms count as bonded within 1.22 times the sum of their covalent radii plus 0.1 Å, and hollows of different stacking aren't told apart. Wavenumbers are with the slab held still, so by the reduced mass the stretch of a bond to one of its atoms is too low, by up to about half where that atom is much the lighter. The layer is held still too, so the stretch of a heavy atom's bond to one of its light atoms can be several times too low. The layer's copies are spectators, and whatever the equation names is added to them. Every structure has that same count, which stay whole on the slab but are arranged anew, and its energy is taken against the layer alone, as its own search arranged it, which needn't be the lowest way. What is added can squeeze the spectators into the rest of a small cell, which can cost more than on a wide face at this coverage. Only a metal atom that is added, bare or in a complex, may bond to spectators, and not if one of its ligands is their like. Any other bond to one counts as another species, and so as another step. Whether such a layer would form, or last at a process's temperature, isn't tested here.", "the_layer_alone_in_rev-vdW-DF2": {"copies_by_their_bonds": {"C to 1 Rh (×5)": 2}}, "known_errors": ["Against 9 binding energies of H, O and small molecules on Ru, Rh and Ir, derived from measurements, the mean absolute error was 0.33 eV (29% of the mean size) in rev-vdW-DF2, 0.49 (43%) in r²SCAN+rVV10, 0.33 (29%) in optB88-vdW and 0.29 (25%) in RPBE. In rev-vdW-DF2, all of them were too strong. RPBE's error is mostly that of NH₃ and two alkanes, which it binds too weakly or not at all. In rev-vdW-DF2, 7 differences between them of over 0.2 eV (0.61 on average) were 25% off, and 100% had the right sign. So rev-vdW-DF2 missed our pass mark (0.2 eV and 25%, with differences under 50% off and 85% right in sign). Trends between faces are barely tested. No measured case had a halogen, a precursor or a large ligand, or was on Mo or a compound.", "That check is of clean faces. Among spectators only two values were checked, water's binding among O on Ru and CO's barrier to burning among O on Rh (with 0.44 of a layer, against the measured 0.5), and the mean absolute error was 0.18 eV (20% of the mean size) in rev-vdW-DF2, 0.33 (37%) in r²SCAN+rVV10, 0.18 (21%) in optB88-vdW and 0.27 (30%) in RPBE. These are too few for a pass.", "A lower arrangement may exist. A fragment that is no step's reactant has seldom had such a start.", "Of 161 random states and tops on covered faces, a search twice as long from another seed found one lower by over 0.1 eV for 29 (18%), by 1.12 eV at most, and only a higher one for 25. It found one for 1 of the 2 that had none.", "In 14 random cases with no spin in the narrower cells, VASP's r²SCAN+rVV10 gave the saddles' heights over their two ends within 0.008 eV of this program's on average (1.0% of their mean size), and 0.04 eV at worst."], "search": "The learned potential PET-MAD relaxed 73 starts, and then 32 changes to the lowest. Some were set aside, as it bonded to a spectator (4 starts); a spectator broke up (2 starts). Another learned potential relaxed the lowest again. DFT relaxed 4 of the proposed structures.", "reaction": "H2O(g) → OH* + 0.5 H2(g)", "its_energy_eV": {"covered": {"rev-vdW-DF2": -0.03, "r²SCAN+rVV10": -0.15, "optB88-vdW": -0.08, "RPBE": 0.45, "range": "0.60 eV, 338% of their mean size (0.12 eV without RPBE)", "signs": "differ, but only by RPBE's"}, "clean": {"rev-vdW-DF2": -0.02, "r²SCAN+rVV10": -0.18, "optB88-vdW": -0.05, "RPBE": 0.53}}, "rise_from_the_clean_face_eV": {"rev-vdW-DF2": -0.01, "r²SCAN+rVV10": 0.03, "optB88-vdW": -0.03, "RPBE": -0.08, "range": "0.11 eV, of values near zero (0.06 eV without RPBE)", "signs": "too near zero to tell"}, "in_rev-vdW-DF2": {"bonded": "O to 2 Rh", "bonded_on_the_clean_face": "O to 3 Rh", "bonds_to_the_slab_Å": {"O1–Rh(s)": [2.13, 2.15]}, "own_bonds_Å": {"O1–H2": 0.98}, "bader_charge_e": -0.46, "bader_charges_e": {"O1": -0.99, "H2": 0.53}, "work_function_eV": {"the_layer_alone": 4.38, "with_it": 4.35}, "wavenumbers_cm-1": "148 215 378 645 662 3543", "to_the_nearest_spectators_Å": ["O1–H(l) 2.53", "O1–H(l) 3.20"], "structure_Å": "O1 0.00 0.00 1.56; H2 0.75 -0.45 2.00; Rh(s) -0.51 -1.22 -0.11; Rh(s) 0.79 1.09 -0.11; H(l) -2.41 0.04 2.32; H(l) 2.13 2.22 2.45"}, "notes": ["Some of the clean face's values are from a cell of another width."], "run_times": ["a search for a fragment's layers with the learned potential PET-MAD (160 atoms): 1,438 s on 16 vCPUs (AMD EPYC).", "anneals by molecular dynamics, and relaxations with a learned potential, and not DFT (120 atoms): 133 s on one shared H100.", "relaxations with a learned potential, and not DFT, 2 runs (120 to 122 atoms): 1 s each on one shared H100.", "rev-vdW-DF2 relaxation of a slab in our DFT code, 8 runs (120 to 122 atoms): 124 to 335 s each on 16 vCPUs (AMD EPYC, Intel Xeon).", "rev-vdW-DF2 single point on a slab in our DFT code, with a search for lower electronic states, 5 runs (120 to 122 atoms): 63 to 3,073 s each on 16 vCPUs (AMD EPYC, Intel Xeon).", "a search for a fragment's poses with the learned potential PET-MAD (102 atoms): 119 s on 16 vCPUs (AMD EPYC).", "a search for a fragment's poses among spectators with the learned potential PET-MAD (122 atoms): 321 s on 16 vCPUs (Intel Xeon).", "r²SCAN+rVV10 single point on a slab in our DFT code, with a search for lower electronic states, 2 runs (120 to 122 atoms): 409 to 813 s each on 16 vCPUs (AMD EPYC, Intel Xeon).", "optB88-vdW single point on a slab in our DFT code, with a search for lower electronic states, 2 runs (120 to 122 atoms): 145 to 153 s each on 16 vCPUs (AMD EPYC, Intel Xeon).", "RPBE single point on a slab in our DFT code, with a search for lower electronic states, 2 runs (120 to 122 atoms): 114 to 152 s each on 16 vCPUs (AMD EPYC, Intel Xeon).", "rev-vdW-DF2 force constants of an adsorbate by finite differences in our DFT code (122 atoms): 765 s on 16 vCPUs (AMD EPYC)."]}